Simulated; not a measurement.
{"formula": "Mn5Ni8Sn3", "space_group": "R-3m", "property": "electric field gradients and quadrupole couplings", "method": {"name": "r²SCAN", "program": "our DFT code", "known_error": "In our tests on 74 crystals, none a known magnet or with a U, 83 quadrupole couplings lay typically 10% from the measured ones, but small ones can be far off, and in four salts with nearly degenerate d orbitals Fe's Mössbauer splittings were mostly 1.6 to 3 times too large."}, "notes": ["The gradients are for atoms at rest. Vzz is the tensor's principal value of largest size. A coupling is the size of eQVzz/h, for the isotope's tabulated quadrupole moment Q (Stone, IAEA, INDC(NDS)-0833, 2021). A site's number counts its element's sites in the structure's order.", "Spin–orbit coupling is left out, which can move the gradients at and beside Sn. In our tests it moved some heavy elements' by next to nothing, and Bi's in Bi₂Se₃ by over half.", "The gradient at Ni1, Ni2, Ni3 and Ni4 is less sure than the known error says. In our repeats of gradients over 0.3 × 10²¹ V/m² that passed our other checks, our DFT code's and VASP's sizes differed by over a quarter at 17 of 48 sites of Ni and 12 of 44 of Ir, against 4% of all others.", "The gradients are those of the magnetic state, whose order, uneven filling of the orbitals or slight distortion can give a site a gradient or an asymmetry that the structure's symmetry forbids. Where it makes a site's atoms differ, the largest is given. An NQR line leaves out the hyperfine field of that order, which would split it.", "The remaining notes are on the crystal's structure and ground state.", "r²SCAN can give a metal moments that are too large, or that the real one lacks, and can choose the wrong order."], "structure": {"cell": {"a": 4.217, "c": 41.653}, "sites": [["Mn", "3a", 0, 0, 0], ["Mn", "6c", 0, 0, 0.1246], ["Mn", "6c", 0, 0, 0.3737], ["Ni", "6c", 0, 0, 0.0599], ["Ni", "6c", 0, 0, 0.1878], ["Ni", "6c", 0, 0, 0.314], ["Ni", "6c", 0, 0, 0.4374], ["Sn", "3b", 0, 0, 0.5], ["Sn", "6c", 0, 0, 0.2506]], "relaxed_in": "r²SCAN", "starting_structure": "a calculated one from the Materials Project"}, "values": {"sites": {"Mn1": {"Vzz_1e21_V_per_m2": -1.08, "asymmetry": 0.0, "Vzz_axis": "along c (towards a neighbouring Ni)", "isotope": "55Mn", "quadrupole_coupling_size_MHz": 8.65, "highest_NQR_line_MHz": 2.59}, "Mn2": {"Vzz_1e21_V_per_m2": 0.89, "asymmetry": 0.0, "Vzz_axis": "along c (towards a neighbouring Ni)", "isotope": "55Mn", "quadrupole_coupling_size_MHz": 7.11, "highest_NQR_line_MHz": 2.13}, "Mn3": {"Vzz_1e21_V_per_m2": 0.0}, "Ni1": {"Vzz_1e21_V_per_m2": 0.15, "asymmetry": 0.0, "isotope": "61Ni", "quadrupole_coupling_size_MHz": 0.602, "highest_NQR_line_MHz": 0.301}, "Ni2": {"Vzz_1e21_V_per_m2": 0.04, "asymmetry": 0.0, "isotope": "61Ni", "quadrupole_coupling_size_MHz": 0.162, "highest_NQR_line_MHz": 0.081}, "Ni3": {"Vzz_1e21_V_per_m2": 0.83, "asymmetry": 0.0, "isotope": "61Ni", "quadrupole_coupling_size_MHz": 3.25, "highest_NQR_line_MHz": 1.63}, "Ni4": {"Vzz_1e21_V_per_m2": -0.08, "asymmetry": 0.0, "isotope": "61Ni", "quadrupole_coupling_size_MHz": 0.333, "highest_NQR_line_MHz": 0.166}, "Sn1": {"Vzz_1e21_V_per_m2": 0.73, "asymmetry": 0.0}, "Sn2": {"Vzz_1e21_V_per_m2": 1.35, "asymmetry": 0.0}}}, "ground_state": {"method": "r²SCAN", "program": "our DFT code", "energy_above_hull_meV_per_atom": 22, "magnetic_order": "ferromagnetic"}, "notes_on_the_results": {"notes": ["By Löwdin's projections, Mn1's d orbitals hold 5.61 electrons, and dxy + dx²−y² − (dxz + dyz)/2 − dz² is 0.00, with z along the axis of Vzz; Mn2's d orbitals hold 5.60 electrons, and dxy + dx²−y² − (dxz + dyz)/2 − dz² is +0.01, with z along the axis of Vzz. These counts move charge from anions to cations, so they compare only between sites with like neighbours, and to about 0.03 electron. A positive imbalance makes Vzz more positive, but uneven p orbitals, which aren't counted, often outweigh it.", "At Mn3, Vzz is under 0.005 in size, and is counted as zero.", "At Ni1, Ni2, Ni3, Ni4, Sn1 and Sn2, a coarser mesh of k-points may change the gradient by up to a quarter, or by 0.04 × 10²¹ V/m² where it is small."]}, "run_times": {"this_property": ["Our DFT code, r²SCAN single point with electric field gradients, 2 runs (16 atoms, spin-polarised): 61 s (432 k-points) and 2.6 min (1,024 k-points) on 16 vCPUs (Intel Xeon).", "Our DFT code, r²SCAN single point (16 atoms, 578 k-points, spin-polarised): 86 s on 16 vCPUs (Intel Xeon).", "Together these used 80 vCPU-minutes."]}}